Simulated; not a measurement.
{"formula": "La5Mg3", "space_group": "Cmmm", "property": "plasma frequency and Fermi velocity", "method": {"name": "r²SCAN", "program": "The DFT code and BoltzTraP2 26.3.1", "known_error": "In our tests on 28 metals, its plasma frequencies missed the measured ones by 13% in the median and were mostly too high, most of all in the magnets Fe and FeSn, at 1.7 and 2.6 times the measured."}, "notes": ["BoltzTraP2 interpolated the bands from 943 irreducible k-points. The sums over the Fermi surface are at 300 K, without spin–orbit coupling. The plasma frequency is Drude's, unscreened. All electrons are taken to have one mean free path λ, which isn't calculated. Correlations that make electrons heavier are left out.", "These are the figures of the magnetic order that is given, and can change much with that order."], "caution": "The crystal's structure or ground state is in some doubt; see the notes after the results.", "structure": {"cell": {"a": 8.46, "b": 11.155, "c": 5.638}, "sites": [["La", "2a", 0, 0, 0], ["La", "4e", 0.25, 0.25, 0], ["La", "4h", 0.2787, 0, 0.5], ["Mg", "2b", 0.5, 0, 0], ["Mg", "4j", 0, 0.2339, 0.5]], "relaxed_in": "r²SCAN", "starting_structure": "a calculated one from the Alexandria database"}, "values": {"plasma_frequency_eV": 2.58, "rms_fermi_velocity_1e5_m_per_s": 2.6, "resistivity_times_mean_free_path_1e-16_ohm_m2": 20.9, "lowest_plasma_frequency_eV": 2.21, "highest_plasma_frequency_eV": 2.77, "resistivity_times_mean_free_path_along_best_axis_1e-16_ohm_m2": 18.6, "resistivity_times_mean_free_path_along_worst_axis_1e-16_ohm_m2": 26.6, "spin_polarisation_of_current_percent": 4}, "ground_state": {"method": "r²SCAN", "program": "dft", "energy_above_hull_meV_per_atom": 63, "magnetic_order": "ferromagnetic", "kind_of_order_is_decided_in_this_method": false}, "notes_on_the_results": {"notes": ["The plasma frequency is 2.77 eV along c, 2.72 along b and 2.21 along a, with a root mean square of 2.58.", "The resistivity times λ is 18.6 × 10⁻¹⁶ Ω m² along c, 19.1 along b and 26.6 along a, with a harmonic mean of 20.9.", "The mean plasma frequency is 1.86 eV for the majority spin and 1.79 eV for the minority spin, which add in squares. In these sums the two spins have 0.67 and 0.59 states per eV and atom, with root-mean-square velocities of 2.57 and 2.63 × 10⁵ m/s. With one relaxation time, the current's spin polarisation is 4%, in favour of the majority spin.", "The remaining notes are on the crystal's structure and ground state.", "Another structure of this formula, one from Alexandria in space group P4/mmm, lies 54 meV per atom below the crystal.", "The magnetic order is undecided, since the lowest states are too close to rank with confidence. DFT often gives a metal weak moments that the real one lacks, so this one's may not be real."]}, "run_times": {"this_property": ["r²SCAN single point with band energies, 7 runs (8 atoms, 384 k-points, spin-polarised): from 35 s (bands at 58 k-points) to 1.9 min (bands at 320 k-points) on 16 vCPUs (Intel Xeon), summing to 8.3 min.", "BoltzTraP2, band interpolation and Boltzmann transport, 4 runs (8 atoms, 17 bands): from 4 s (58 irreducible k-points) to 8 s (943 irreducible k-points) on 4 vCPUs (Intel Xeon), summing to 20 s.", "Together these used 2.2 vCPU-hours."]}}